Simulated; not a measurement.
{"step": "AlH2* → AlH* + H*", "face": "η₂-CuAl(001)", "about": "Part of a network of reactions for the thermal atomic layer deposition of CuAl on itself. The slab was cut from the crystal at rev-vdW-DF2's lattice (a = 12.064, b = 4.085, c = 6.914 Å), and is 11.3 Å thick, with its lowest 70% of atoms held and Al and Cu outermost. That cell is monoclinic, with β = 124.9°. In rev-vdW-DF2 it had the lowest surface energy of 43 endings of 6 low-index faces that aren't polar, each in its smallest cell, at chemical potentials midway between those of the film's equilibria with its two neighbouring solids. In rev-vdW-DF2's tests of this slab with Cl, CO and an adatom, a finer k-mesh than the energies' moved an energy of adsorption by up to 0.02 eV (1.6%), a wider cell (where the site was the same) by 0.01 eV (1.1%), and more held layers by 0.05 eV (3.6%), where the percentages are of those energies' mean size. The film is taken to be this form of the crystal, though it may grow in another, or be amorphous.", "method": "Plane-wave PAW DFT in our DFT code. rev-vdW-DF2 made the structures and vibrations, from starts that learned potentials proposed, and r²SCAN+rVV10, optB88-vdW and RPBE are single points on those structures. optB88-vdW is close kin to rev-vdW-DF2, so their agreement shows little, and RPBE has no dispersion, so it binds large fragments too weakly. A star marks what is adsorbed. Each fragment is alone in its cell on a clean face, where a film that grows is crowded and rough. Energies are electronic, with no zero-point energy unless they say so. The slab is Al60Cu55, with its lowest 80 atoms held, in a cell of 1.23 nm² by 27.5 Å, with a dipole correction. Its k-mesh is 2×2 shifted for structures and 3×3 shifted for energies, which are extrapolated from a Gaussian smearing of 0.2 eV. Each energy had a search for lower electronic states. rev-vdW-DF2's also tested for a magnet, and the other methods have spin only where it found one. Wavenumbers are with the slab held still, so by the reduced mass the stretch of a bond to one of its atoms is too low, by up to about half where that atom is much the lighter. Reactants and products are each at their lowest found, and apart, from runs that aren't among those timed here. Atoms count as bonded within 1.22 times the sum of their covalent radii plus 0.1 Å, and hollows of different stacking aren't told apart.", "search": "The learned potential PET-MAD began 18 scans and 40 guesses with the bonds half made, and refined the lowest, which it also tried at 24 other places. Another learned potential climbed from 32 copies of the lowest tops. DFT tried 2 of the lowest paths, and a lower one may exist. Moves between sites and conformers are taken to be faster than the step. One calculator jumped between all these structures, which is the likely cause of any warning on its trajectory's energy.", "known_errors": ["Against 15 barriers of small molecules on Ru, Rh, Ir and NiAl, derived from measurements (three are those of functionals that match molecular beams, one of them RPBE), the mean absolute error was 0.41 eV (46% of the mean size) in rev-vdW-DF2, 0.50 (55%) in r²SCAN+rVV10, 0.35 (39%) in optB88-vdW and 0.16 (18%) in RPBE. On average rev-vdW-DF2 put the 7 from the gas 0.56 eV (77%) too low, the 5 splittings on the surface 0.29 eV (31%) too low and the 3 recombinations 0.28 eV (22%) too high. In rev-vdW-DF2, 29 differences between them of over 0.2 eV (0.87 on average) were 58% off, and 86% had the right sign. So rev-vdW-DF2 missed our pass mark (0.2 eV and 25%, with differences under 50% off and 85% right in sign). RPBE met it. Trends between faces are barely tested. No measured case had a halogen, a precursor or a large ligand, or was on Mo or a silicide.", "In all 26 whole reactions that were checked against tabulated enthalpies (of metal halides, carbonyls and RuO₄), all four methods put the way from the gaseous precursor to the film too far uphill, by a mean 1.6 to 1.9 eV a molecule (47% to 57% of the mean size). Their spread doesn't show this error, and how it's shared among the steps is unknown.", "A random 162 steps were searched again on PET-MAD alone, about three times as hard and from another seed. In rev-vdW-DF2 its top was over 0.1 eV lower (about 14% of a typical barrier) in 24, and that much higher in 11. Only 10 of the lower ones were converged saddles that lead to the products, and those were at most 0.5 eV lower.", "As a test of the program alone, VASP made r²SCAN+rVV10 single points on the same structures for 1099 steps of smaller fragments without spin. Its barriers differed from our DFT code's by a mean 0.004 eV (0.6% of their mean size), and by at most 0.03."], "outcome": "The top is a saddle that was converged on DFT's forces, with a negative curvature along its mode. DFT relaxations from its two sides gave the structures before and after it. Those could stop at 0.05 eV/Å, so either may be a shelf and no true minimum.", "top_above_the_reactants_eV": {"rev-vdW-DF2": 0.51, "r²SCAN+rVV10": 0.6, "optB88-vdW": 0.56, "RPBE": 0.52, "range": "0.09 eV, 16% of their mean size (0.09 eV without RPBE)"}, "reaction_energy_eV": {"rev-vdW-DF2": 0.04, "r²SCAN+rVV10": 0.21, "optB88-vdW": -0.02, "RPBE": 0.02, "range": "0.23 eV, of values near zero (0.23 eV without RPBE)", "signs": "too near zero to tell"}, "rates": {"about": "By transition-state theory, at kT/h over the highest in free energy of the top and the two sides, with no tunnelling, diffusion or count of equivalent paths. Where two fragments meet, a constant is per site, and is to be multiplied by both coverages. The adsorbate's atoms vibrate harmonically on a rigid slab, with imaginary modes and those under 50 cm⁻¹ raised to that, which understates the entropy of what is loosely bound.", "°C": [200, 300, 400], "forward": {"rev-vdW-DF2_zero_point_change_to_the_top_eV": -0.05, "rev-vdW-DF2_prefactor_over_the_top_at_300_°C_per_s": "1.0e+13", "log10_rate_constant_per_s": {"rev-vdW-DF2": [8.0, 8.9, 9.6], "r²SCAN+rVV10": [7.1, 8.2, 9.0], "optB88-vdW": [7.5, 8.6, 9.3], "RPBE": [7.9, 8.9, 9.5], "range": [0.9, 0.7, 0.6], "range_without_RPBE": [0.9, 0.7, 0.6]}}, "backward": {"rev-vdW-DF2_zero_point_change_to_the_top_eV": -0.03, "rev-vdW-DF2_prefactor_over_the_top_at_300_°C_per_s": "7.6e+12", "log10_rate_constant_per_s": {"rev-vdW-DF2": [8.2, 9.0, 9.6], "r²SCAN+rVV10": [9.1, 9.8, 10.3], "optB88-vdW": [7.0, 8.1, 8.8], "RPBE": [7.8, 8.7, 9.4], "range": [2.1, 1.7, 1.5], "range_without_RPBE": [2.1, 1.7, 1.5]}}}, "in_rev-vdW-DF2": {"apart": {"AlH2*": "Al to 3 Al and 2 Cu; H to 1 Al (×2)", "AlH*": "Al to 3 Al and 2 Cu; H to 1 Al", "H*": "H to 1 Al"}, "along_the_path": {"before": {"eV_against_the_top_on_the_structures_mesh": -0.3, "parting_Al1–H2_Å": 1.73, "bonded": "Al to 3 Al and 2 Cu; H to 1 Cu; H to 1 Al"}, "top": {"eV_against_the_top_on_the_structures_mesh": 0.0, "parting_Al1–H2_Å": 2.54, "bonded": "Al to 3 Al and 2 Cu; H to 1 Cu; H to 1 Al"}, "after": {"eV_against_the_top_on_the_structures_mesh": -0.1, "parting_Al1–H2_Å": 3.26, "bonded": "Al to 3 Al and 2 Cu; H to 1 Al and 1 Cu; H to 1 Al"}}, "at_the_top": {"bonds_to_the_slab_Å": {"Al1–Cu(s)": [2.63, 2.77], "Al1–Al(s)": [2.66, 2.69, 2.71], "H2–Cu(s)": [1.56], "H3–Al(s)": [1.76]}, "own_bonds_Å": {"Al1–H3": 1.76}, "bader_charge_e": -0.47, "bader_charges_e": {"Al1": 0.67, "H2": -0.31, "H3": -0.83}, "work_function_eV": {"clean": 4.09, "with_it": 4.25}, "d_band_centre_of_the_bonded_atoms_when_clean_eV": -3.68, "largest_move_of_a_slab_atom_Å": 0.28, "wavenumbers_cm-1": "473i 177 196 207 399 647 1152 1208 1609", "structure_Å": "Al1 0.00 0.00 1.50; H2 0.73 2.43 1.45; H3 -1.39 1.07 1.65; Cu(s) -0.02 0.05 -1.27; Al(s) -1.47 1.73 0.03; Al(s) 2.20 -0.38 -0.01; Cu(s) 1.14 1.88 0.06; Al(s) -1.17 -2.01 0.22"}}, "run_times": ["a search for a fragment's poses with the learned potential PET-MAD (118 atoms): 136 s on 16 vCPUs (Intel Xeon).", "a search for a step's saddles with the learned potential PET-MAD (118 atoms): 550 s on 16 vCPUs (AMD EPYC).", "rev-vdW-DF2 search for a saddle and its ends in our DFT code, with the learned potential PET-MAD choosing the steps (118 atoms): 785 s on 16 vCPUs (AMD EPYC).", "rev-vdW-DF2 relaxation of a slab in our DFT code (115 atoms): 109 s on 16 vCPUs (Intel Xeon).", "rev-vdW-DF2 single point on a slab in our DFT code, with a search for lower electronic states, 3 runs (115 to 118 atoms): 61 to 696 s each on 16 vCPUs (AMD EPYC, Intel Xeon).", "r²SCAN+rVV10 single point on a slab in our DFT code, with a search for lower electronic states, 2 runs (115 to 118 atoms): 171 to 296 s each on 16 vCPUs (AMD EPYC, Intel Xeon).", "optB88-vdW single point on a slab in our DFT code, with a search for lower electronic states, 2 runs (115 to 118 atoms): 118 to 266 s each on 16 vCPUs (Intel Xeon).", "RPBE single point on a slab in our DFT code, with a search for lower electronic states, 2 runs (115 to 118 atoms): 43 to 69 s each on 16 vCPUs (AMD EPYC, Intel Xeon).", "searches for saddles and their ends with a learned potential, and not DFT (118 atoms): 19 s on one shared H100.", "rev-vdW-DF2 force constants of an adsorbate by finite differences in our DFT code (118 atoms): 353 s on 16 vCPUs (AMD EPYC)."]}